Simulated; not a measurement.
{"formula": "Al10Ge2O19", "space_group": "Cmc2_1", "property": "pair of antisites", "of": {"defect": "Al and Ge on each other's sites", "charge": 0}, "method": {"name": "r²SCAN supercell, relaxed in a fixed cell", "program": "dft", "known_error": "It wasn't checked against measurement; in our tests larger cells changed it by up to 0.52 eV, and may change it by more where the two atoms aren't neighbours or leave their sites."}, "notes": ["Two nearby atoms of unlike elements, from among Al and Ge, were exchanged in a supercell of 124 atoms that repeats every 9.7 Å, and all atoms were relaxed in the fixed cell.", "Only the neutral defect was calculated, though in a crystal with a gap a charged one may cost less.", "An element's sites are numbered in the order in which the structure lists them.", "The remaining notes are on the crystal's structure and ground state.", "The gap in r²SCAN is typically 20 to 30% too narrow, by our tests."], "structure": {"cell": {"a": 5.866, "b": 30.504, "c": 7.754}, "sites": [["Al", "4a", 0, 0.0236, 0], ["Al", "4a", 0, 0.0986, 0.3449], ["Al", "4a", 0, 0.2767, 0.0299], ["Al", "4a", 0, 0.3557, 0.3635], ["Al", "4a", 0, 0.4016, 0.8438], ["Al", "4a", 0, 0.4716, 0.5138], ["Al", "8b", 0.2431, 0.4411, 0.1712], ["Al", "8b", 0.2472, 0.3147, 0.6992], ["Ge", "4a", 0, 0.118, 0.9658], ["Ge", "4a", 0, 0.2552, 0.3871], ["O", "4a", 0, 0.0257, 0.6053], ["O", "4a", 0, 0.0758, 0.1267], ["O", "4a", 0, 0.0982, 0.7579], ["O", "4a", 0, 0.1535, 0.2719], ["O", "4a", 0, 0.2254, 0.139], ["O", "4a", 0, 0.282, 0.5899], ["O", "4a", 0, 0.3033, 0.2409], ["O", "4a", 0, 0.3428, 0.8011], ["O", "4a", 0, 0.4022, 0.2446], ["O", "4a", 0, 0.4275, 0.6506], ["O", "4a", 0, 0.4753, 0.0988], ["O", "8b", 0.2447, 0.1524, 0.9885], ["O", "8b", 0.2468, 0.0893, 0.4586], ["O", "8b", 0.2463, 0.2764, 0.8996], ["O", "8b", 0.249, 0.468, 0.3876]], "relaxed_in": "r²SCAN", "starting_structure": "a calculated one from the Materials Project"}, "values": {"energy_to_exchange_two_nearby_atoms_eV": -1.5}, "ground_state": {"method": "r²SCAN", "program": "dft", "energy_above_hull_meV_per_atom": 67, "magnetic_order": "none"}, "notes_on_the_results": {"notes": ["The cheapest pair is Al6–Ge2 (6.67 Å), whose exchange takes −1.50 eV. Since that is below zero, the crystal is lower with some atoms exchanged than in this order.", "The mean distance to the atoms that were nearest to each site goes from 1.75 to 1.74 Å with Ge on Al6's site (4 O) and from 1.79 to 1.80 Å with Al on Ge2's site (4 O).", "The crystal's gap in r²SCAN is 3.02 eV, and the swap leaves no level deep in it, and no free electrons or holes.", "A learned potential (PET-OMat) gave DFT its first guesses, and found no other low minimum by pushing the atoms around this pair, leaving aside any in which it goes back. Also relaxed: Al5–Ge2 (5.70 Å), 0.38 eV higher; Al5–Ge2 (5.62 Å), 0.40 eV higher; Al5–Ge2 (6.14 Å), 0.42 eV higher; Al1–Ge2 (7.68 Å), 0.60 eV higher; Al1–Ge2 (7.41 Å), 0.63 eV higher; Al7–Ge2 (6.08 Å), 0.63 eV higher; Al7–Ge2 (6.56 Å), 0.65 eV higher; Al6–Ge1 (4.03 Å), 0.68 eV higher; Al2–Ge2 (4.79 Å), 0.96 eV higher. Further pairs were relaxed only with that potential, which puts Al1–Ge1 (2.89 Å), Al7–Ge1 (3.28 Å), Al5–Ge1 (4.19 Å) and 9 more higher, though it can misrank them."]}, "run_times": {"this_property": ["The learned potential PET-OMat, relaxations of a supercell with an antisite pair (124 atoms, 22 defect positions): 3.3 min on 16 vCPUs (AMD EPYC).", "r²SCAN relaxation in a fixed cell, 11 runs (124 atoms, 9 k-points): from 41 s to 87 s (both of those: 5 steps) on 16 vCPUs (Intel Xeon), summing to 12 min.", "r²SCAN single point, 23 runs: from 20 s (62 atoms, 18 k-points) to 2.9 min (124 atoms, 9 k-points, spin-polarised) on 16 vCPUs (Intel Xeon), summing to 34 min.", "Together these used 13 vCPU-hours.", "Its runs, timed or not, include those on the perfect crystal."]}}